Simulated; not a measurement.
{"formula": "Cr2TiO5", "space_group": "C2/c", "property": "band gap", "method": {"name": "HSE06, without phonons or spin–orbit coupling", "program": "dft", "known_error": "In our tests on 44 magnetic insulators of 3d metals, HSE06 missed the measured gap, mostly an edge of absorption, by 0.7 eV on average, and was usually too wide."}, "notes": ["Whether the gap is direct is judged in the zone of the magnetic cell, which is twice as large as the crystal's primitive cell and folds its bands.", "Excitations within a partly filled d shell can absorb light far below this gap.", "The remaining notes are on the crystal's structure and ground state.", "r²SCAN+U can choose the wrong magnetic order, or give one to a crystal that really has none."], "caution": "The crystal's structure or ground state is in some doubt; see the notes after the results.", "values": {"band_gap_eV": 3.2, "gap_type": "indirect", "least_direct_gap_eV": 3.24, "sizes_of_the_largest_moments_within_atomic_spheres_μB": {"Cr": 2.39}}, "structure": {"cell": {"a": 9.789, "b": 5.028, "c": 7.135, "beta": 111.72}, "sites": [["Cr", "8f", 0.1233, 0.4933, 0.2135], ["Ti", "4a", 0, 0, 0], ["O", "4e", 0, 0.8068, 0.25], ["O", "8f", 0.0828, 0.3366, 0.4458], ["O", "8f", 0.1876, 0.1512, 0.1524]], "relaxed_in": "r²SCAN+U (U = 1 eV on Cr and 1.4 eV on Ti)", "starting_structure": "a calculated one from the Alexandria database"}, "ground_state": {"method": "r²SCAN+U", "program": "dft", "energy_above_hull_meV_per_atom": 55, "band_gap_eV": 2.0, "magnetic_order": "antiferromagnetic"}, "notes_on_the_results": {"notes": ["The remaining notes are on the crystal's structure and ground state.", "Another structure of this formula, one from OQMD in space group Cmcm, lies 12 meV per atom below the crystal."]}, "run_times": {"this_property": ["HSE06 single point with band energies (32 atoms, 24 k-points, bands at 7 k-points, spin-polarised): 94 s on 16 vCPUs (AMD EPYC)."]}}